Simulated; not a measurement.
{"formula": "CoRh2Ga3", "space_group": "P4/mmm", "property": "altermagnetism and spin splitting", "method": {"name": "r²SCAN", "program": "dft", "known_error": "Its classing of a given order agreed with a second analysis for all 137 antiferromagnets in our tests, so it is as sure as the calculated order and structure."}, "notes": ["In the calculated order, spins are opposed in half of the Co–Co pairs at 2.95 Å and in all at 4.18 Å. The real crystal's pattern can be another.", "The remaining notes are on the crystal's structure and ground state.", "r²SCAN puts the magnetic metals Cr, Fe and Co too low in energy beside many of their compounds, so one that has been made can seem unstable, most of all where that element is among its competing phases.", "r²SCAN can give a metal moments that are too large, or that the real one lacks, and can choose the wrong order."], "caution": "The crystal's structure or ground state is in some doubt; see the notes after the results.", "values": {"is_altermagnet": false, "largest_spin_moment_within_a_sphere_μB": 1.07}, "structure": {"cell": {"a": 2.955, "c": 8.912}, "sites": [["Co", "1a", 0, 0, 0], ["Rh", "2g", 0, 0, 0.3291], ["Ga", "1d", 0.5, 0.5, 0.5], ["Ga", "2h", 0.5, 0.5, 0.155]], "relaxed_in": "r²SCAN", "starting_structure": "a calculated one from the Alexandria database"}, "ground_state": {"method": "r²SCAN", "program": "dft", "energy_above_hull_meV_per_atom": 2, "magnetic_order": "antiferromagnetic", "kind_of_order_is_decided_in_this_method": false}, "notes_on_the_results": {"notes": ["It isn't an altermagnet, since a translation takes one spin's atoms to the other's, which makes the two spins' bands the same at every k-point. None of the orders that were searched is one.", "The remaining notes are on the crystal's structure and ground state.", "The magnetic order is undecided, since the lowest states are too close to rank with confidence.", "In its magnetic order, a distortion strains the crystal by up to 0.3%, which is averaged out in the structure that is given."]}}